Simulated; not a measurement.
{"formula": "LaYH2I4", "space_group": "P-6m2", "property": "effective masses", "method": {"name": "r²SCAN+rVV10 without spin–orbit coupling or phonons, as the bare bands' conductivity masses, averaged over each edge's carriers at 300 K", "program": "The DFT code and BoltzTraP2 26.3.1", "known_error": "In our tests against HSE06 with spin–orbit coupling, r²SCAN's mean masses were 8% off for the electrons of 12 semiconductors and 13% off for the holes of nine, which were mostly too light."}, "notes": ["A carrier's mass is the harmonic mean over directions.", "The distance to the next band is the least at one k-point, among the states within 0.1 eV of the edge.", "Spin–orbit coupling on its heavy atoms can change the masses markedly.", "Coordinates of k are in the reciprocal axes of the conventional cell.", "The remaining notes are on the crystal's structure and ground state.", "The gap of a halide in r²SCAN+rVV10 is typically 25 to 35% too narrow, by our tests."], "caution": "Some of these results are doubtful; see the notes after them.", "values": {"electron_mass_mₑ": 2.1, "electron_masses_by_direction_mₑ": {"in the ab plane": 1.8, "along c": 3.8}, "electron_density_of_states_mass_mₑ": 2.7, "effective_density_of_conduction_states_at_300_K_per_cm3": 1.1e+20, "conduction_bottom_at": "Γ", "distance_to_the_next_conduction_band_eV": 0.39, "hole_mass_mₑ": 2.3, "hole_masses_by_direction_mₑ": {"in the ab plane": 1.6, "along c": 46}, "hole_density_of_states_mass_mₑ": 5.0, "effective_density_of_valence_states_at_300_K_per_cm3": 2.8e+20, "valence_top_at": "near k = (0.08, 0, 0.48)", "distance_to_the_next_valence_band_eV": 0.47}, "structure": {"cell": {"a": 4.101, "c": 15.509}, "sites": [["La", "1a", 0, 0, 0], ["Y", "1b", 0, 0, 0.5], ["H", "1c", "1/3", "2/3", 0], ["H", "1f", "2/3", "1/3", 0.5], ["I", "2h", "1/3", "2/3", 0.3662], ["I", "2i", "2/3", "1/3", 0.1435]], "relaxed_in": "r²SCAN+rVV10", "starting_structure": "a calculated one from the Open Quantum Materials Database"}, "ground_state": {"method": "r²SCAN+rVV10", "program": "dft", "energy_above_hull_meV_per_atom": 13, "magnetic_order": "none"}, "notes_on_the_results": {"notes": ["HSE06 puts the conduction bottom near k = (0.17, 0, 0), so the electrons' masses may differ from these."]}, "run_times": {"this_property": ["r²SCAN+rVV10 single point with band energies, 4 runs (8 atoms, 72 k-points): from 10 s (bands at 2 k-points) to 30 s (bands at 77 k-points) on 4 vCPUs (Intel Xeon), summing to 72 s.", "r²SCAN+rVV10 single point with band energies, 2 runs (8 atoms, 72 k-points, bands at 320 k-points): 18 to 25 s each on 16 vCPUs (Intel Xeon).", "BoltzTraP2, band interpolation and Boltzmann transport (8 atoms, 3 bands, 153 irreducible k-points): 3 s on 4 vCPUs (AMD EPYC).", "Together these used 16 vCPU-minutes."]}}